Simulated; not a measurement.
{"formula": "Cu2ZnGeSe2S2", "space_group": "Pmn2_1", "property": "second-order optical susceptibility", "method": {"name": "r²SCAN perturbation theory to third order, for the electrons at low frequency with the ions held", "program": "The DFT code, with our own scripts for the figures over directions", "known_error": "The error of these figures isn't known, since our tests against measurement counted no such run."}, "notes": ["The response has local fields but no excitons, and keeps r²SCAN's own gap, which is about 0.6 eV on its k-mesh, though a mesh can miss the band edges.", "Copper's filled 3d levels lie too high in r²SCAN, which often makes the gap far too narrow, so the electrons' response may be several times too large.", "The remaining notes are on the crystal's structure and ground state.", "r²SCAN puts Cu's and Ag's filled d levels too high, so such a compound's gap is typically 0.6 to 1.1 eV too narrow, and can close."], "caution": "Some of these results are doubtful; see the notes after them.", "structure": {"cell": {"a": 7.672, "b": 6.646, "c": 6.309}, "sites": [["Cu", "4b", 0.249, 0.1895, 0], ["Zn", "2a", 0, 0.3541, 0.485], ["Ge", "2a", 0, 0.6616, 0.9889], ["Se", "4b", 0.2479, 0.8385, 0.1195], ["S", "2a", 0, 0.3431, 0.1126], ["S", "2a", 0, 0.6768, 0.6288]], "relaxed_in": "r²SCAN", "starting_structure": "a calculated one from the Materials Project"}, "values": {"powder_d_pm_per_V": null, "largest_d_with_pump_and_harmonic_polarised_alike_pm_per_V": null}, "ground_state": {"method": "r²SCAN", "program": "dft", "energy_above_hull_meV_per_atom": 7, "magnetic_order": "none"}, "notes_on_the_results": {"notes": ["This run failed a check, so its figures are only in these notes, as calculated, and aren't given as values. In r²SCAN the least direct gap is only 0.62 eV, under our limit of 0.7 eV, below which a response of third order depends strongly on the gap, and may not be converged.", "d = χ⁽²⁾/2 in pm/V, with x, y and z along a, b and c: d₃₃ = −77.3, d₃₂ = +38.4, d₃₁ = +11.8, and symmetry gives the rest.", "Kurtz and Perry's root mean square over orientations, as for a powder, is 36.5 pm/V. With the pump and its harmonic polarised alike, d reaches 77.3 pm/V, along c.", "The electrons' refractive index at low frequency is 2.908 for light polarised along a, 2.947 along b and 2.991 along c. Miller's ratio, the powder's d over the cube of the mean susceptibility of 7.69, is 0.080 pm/V. The run bounds its own numerical error at 0.05 pm/V in an entry of d.", "The remaining notes are on the crystal's structure and ground state.", "Learned potentials relaxed some other structures of this formula and put them higher, and DFT didn't calculate them, so one may still be lower."]}, "run_times": {"this_property": ["r²SCAN DFPT Raman tensors and χ⁽²⁾ with their ground state (16 atoms, 48 k-points, 336-point k-mesh for the density and further k-points of its own for the field's response): 33 min on 16 vCPUs (AMD EPYC)."]}}